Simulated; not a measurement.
{"formula": "Pd3Pt2Sn2", "space_group": "C2/m", "property": "orbital make-up of the electronic states", "method": {"name": "r²SCAN, with Löwdin's projections of the states", "program": "our DFT code", "known_error": "In our tests on 61 crystals, our DFT code and VASP agreed within 0.05 eV on a centre and 1 point on a share nine times in ten, but another choice of orbitals often changes a share by 10 to 60% of itself, and typically moves a centre by 0.1 eV, or by 0.3 for an early metal's d and 0.7 for a metal's p."}, "notes": ["Our DFT code projects the states on free atoms' orbitals, made orthogonal by Löwdin's method, and our own script averages over energy, so counts and shares are approximate.", "A shell's centre is the mean energy of the middle 80% of its filled states, over all its element's atoms, and its marks are the means around their 10% and 90% points. Its count includes its share of the bonds, so a formally empty shell has one too.", "Energies are from the Fermi level, and states are counted down to −12 eV, or −17 for Sn 5s and Sn 5p. A shell may have gaps between its marks, so its centre is a mean and needn't be a level. Weight in a distant band can pull a mark far out, and the centre too.", "Densities of states are of both spins, and are converged to about 5%, except beside narrow peaks and in dips. Those at the Fermi level are averaged over about 0.1 eV, so beside a steep edge they take in its tail.", "The rest of the states lies in shells that aren't named, such as most elements' outer s, or in no orbital, as between the atoms. Most metals' empty p shells aren't projected on, so their neighbours' counts and shares take in part of that weight.", "These states are calculated without spin–orbit coupling, which would split Pt 5d and Sn 5p."], "values": {"filled_shells": {"Pd 4d": {"electrons_per_atom": 9.4, "centre_eV": -2.88, "lower_mark_eV": -4.9, "upper_mark_eV": -1.2}, "Pt 5d": {"electrons_per_atom": 9.1, "centre_eV": -3.27, "lower_mark_eV": -5.2, "upper_mark_eV": -1.4}, "Sn 5s": {"electrons_per_atom": 1.3, "centre_eV": -8.45, "lower_mark_eV": -10.3, "upper_mark_eV": -2.5}, "Sn 5p": {"electrons_per_atom": 2.6, "centre_eV": -4.43, "lower_mark_eV": -6.9, "upper_mark_eV": -1.0}}, "states_at_the_fermi_level_per_eV_per_atom": 0.37, "mean_states_per_eV_per_atom_in_ranges_from_the_fermi_level": {"−1.5 to 0 eV": 0.71, "−0.3 to 0 eV": 0.41, "0 to 0.3 eV": 0.35, "0 to 1.5 eV": 0.33}, "shares_at_the_fermi_level_percent": {"Pd 4d": 33, "Sn 5p": 24, "Pt 5d": 22, "Sn 5s": 7, "the rest": 15}, "states_at_the_fermi_level_per_eV_per_atom_of_its_element": {"Pd 4d": 0.28, "Pt 5d": 0.28, "Sn 5s": 0.084, "Sn 5p": 0.3}}, "structure": {"cell": {"a": 8.776, "b": 4.115, "c": 6.655, "beta": 103.14}, "sites": [["Pd", "2a", 0, 0, 0], ["Pd", "4i", 0.1312, 0, 0.4287], ["Pt", "4i", 0.4025, 0, 0.2476], ["Sn", "4i", 0.3009, 0, 0.8164]], "relaxed_in": "r²SCAN", "starting_structure": "a calculated one from the Alexandria database"}, "ground_state": {"method": "r²SCAN", "program": "our DFT code", "energy_above_hull_meV_per_atom": 77, "magnetic_order": "none"}, "notes_on_the_results": {"notes": ["Within 1.5 eV of the Fermi level the density of states, per eV and atom and averaged over about 0.1 eV, is highest (1.07) at the lower end of that range. Within 1.5 eV of the Fermi level it is lowest (0.30) at +1.20 eV."]}, "run_times": {"this_property": ["Our DFT code, r²SCAN single point with density of states (7 atoms, 600 k-points, 3,240-point k-mesh for the density of states): 34 s on 16 vCPUs (AMD EPYC)."]}}